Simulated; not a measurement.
{"material": "amorphous SiO₂/largely crystalline HfO₂ with an oxide layer of 50% Lu and 50% Sr", "family": "dipole layers between amorphous silica and largely crystalline hafnia", "design": {"dopant": "Sr", "codopant": "Lu", "share": 50}, "added_cations_1e14_per_cm2": {"Lu": 3.63, "Sr": 3.63}, "method": "Learned potentials made this structure. NEP89 quenched the two films, and PET-MAD relaxed them, and then, with every mass set to 25 u, melted the middle of the stack at 5000 K, held it at 3200 K for 4.5 ps, cooled it to 1400 K in 9 ps and then to 100 K, and relaxed it. r²SCAN at 500 eV (PAW, Γ point, dipole correction) then relaxed it for up to 12 steps, towards 0.12 eV/Å. Atoms tagged 0 stayed where the potentials put them, and those tagged 2 moved as one body. The undoped stacks' and crystalline oxides' values were calculated beforehand in the DFT code, with the same PAW files. A threshold shift is the vacuum step of a blank, which is the same stack with a layer of HfO₂, less this stack's.", "check_against_measurements": "This method missed its check: for six elements, differences between mean shifts were 0.32 V off, where 0.25 was allowed and predicting no change gives 0.44. That supports a large change's direction, and not its size. The other quantities are unchecked. No measured shift was compared for Lu. Measured with Sr alone, in other stacks: the most negative of five caps of unknown dose (Kirsch et al., Applied Physics Letters, 2008), whose shifts were 0.25 to 0.6 V in size (Sivasubramani et al., VLSI Symposium 2007).", "limits": "There is no silicon channel, gate metal or fixed charge, and the layer was put at the interface by hand. The potentials have no explicit long-range electrostatics. PET-MAD's energies favour large dipoles more than r²SCAN's do, so it probably exaggerates differences between layers. The slab's free faces can set its gap. The melt's height is fixed by an assumed volume for each oxide, which the added thickness mostly repeats.", "note": "This is one small glass. Its step scatters from glass to glass by 0.6 to 1.2 V, depending on the layer, so only the mean of many is a prediction. A state's shares are as the DFT code divides it among the atoms, and another division would give other shares.", "zero_of_the_shifts": "The blank only adds HfO₂ to HfO₂, which should shift nothing, yet its vacuum step lies 0.26 ± 0.05 V from that of the stack with no layer, for an unknown cause. So the zero of these shifts is unsure by about that much, and those from the blank were mostly more negative than the measured ones.", "threshold_shift_of_all_cells_V": {"mean": -0.801, "standard_error": 0.08, "cells": 128, "mean_from_the_stack_with_no_layer": -0.537}, "r2SCAN": {"vacuum_step_hafnia_less_silica_eV": -0.143, "slab_gap_eV": 3.696, "highest_filled_state_shares": {"O": 0.93, "Si": 0.0, "Hf": 0.05, "Lu": 0.02, "Sr": 0.0}, "lowest_empty_state_shares": {"O": 0.48, "Si": 0.02, "Hf": 0.43, "Lu": 0.05, "Sr": 0.03}, "threshold_shift_V": -1.147, "largest_force_left_eV_per_angstrom": 0.056, "dopants": {"Lu": {"effective_coordination_number": 5.26, "oxygen_bond_angstrom": 2.213, "share_of_its_oxygens_on_Si": 0.42, "share_of_its_oxygens_on_Hf": 0.63}, "Sr": {"effective_coordination_number": 5.25, "oxygen_bond_angstrom": 2.545, "share_of_its_oxygens_on_Si": 0.43, "share_of_its_oxygens_on_Hf": 0.57}}, "Si_O_Si_bridges": 44, "oxygens_on_one_Si": 9, "O_O_bonds": 0}, "structure_from_the_learned_potentials": {"cell_angstrom": [10.5, 10.5, 29.0], "elements": "O Si O Si O O O Si Si Si Si O O O O O O O Si O O O O O O O O Si Si O O O Si Si Si Si O O O O O Si O Si Si O O Si O O O Si Si Si O O Si O O O O O O O O O O Si Si O O Si O O O Hf Hf O O O O Hf Hf O O Hf O O O Hf Hf O Hf O O O O O O Hf Hf Hf O Hf Hf O O O O O O O O O Hf Hf Hf O O O O Hf Hf O O O Hf O O Hf O Hf Hf O Hf O O O O Hf O O O O O O O Lu O Sr Lu O Lu O O O Sr Lu O Sr O Sr", "tags": "000111001000100001110011001000101100001100001110000111111100111110111110122111221122221221111121112222111211111111122221222222111121212122122222111111111111111111", "positions_angstrom": [[5.39, 8.342, 5.751], [2.246, 3.444, 5.835], [2.34, 6.485, 7.819], [3.588, 8.967, 10.822], [8.606, 2.912, 10.431], [6.677, 2.32, 12.168], [1.194, 2.421, 5.118], [0.856, 8.887, 6.334], [7.876, 4.333, 9.953], [4.861, 2.137, 6.45], [2.404, 6.354, 6.19], [0.125, 1.775, 7.443], [9.562, 9.519, 10.375], [1.341, 10.381, 5.896], [5.27, 7.155, 8.067], [6.27, 3.005, 6.462], [5.158, 4.375, 8.31], [0.795, 4.849, 11.511], [2.898, 1.557, 10.611], [2.468, 5.201, 13.461], [3.773, 2.955, 5.543], [7.704, 4.504, 8.346], [7.336, 4.541, 13.577], [4.801, 4.17, 12.648], [3.962, 6.274, 5.822], [1.108, 8.76, 7.931], [2.485, 8.073, 10.031], [6.443, 4.4, 7.315], [5.823, 9.786, 6.365], [7.312, 9.922, 5.776], [7.293, 0.255, 10.135], [1.628, 7.661, 5.595], [3.814, 4.407, 13.916], [6.39, 3.981, 12.428], [0.986, 2.712, 8.423], [5.941, 8.342, 8.923], [6.418, 5.698, 6.322], [5.719, 9.681, 7.994], [3.889, 2.805, 10.324], [8.354, 9.14, 12.82], [4.353, 1.982, 8.001], [0.433, 1.247, 5.939], [5.031, 0.62, 5.892], [8.786, 10.09, 6.329], [9.406, 9.966, 11.943], [5.075, 8.51, 10.312], [3.423, 0.05, 10.405], [1.553, 7.498, 8.833], [9.752, 8.802, 6.066], [9.444, 0.815, 5.477], [1.853, 4.984, 5.5], [0.881, 5.374, 13.139], [0.025, 5.184, 10.107], [3.442, 1.446, 13.619], [0.424, 6.927, 13.327], [2.565, 1.709, 12.212], [7.459, 1.765, 10.769], [6.39, 2.457, 9.634], [0.121, 3.906, 9.07], [8.699, 10.322, 7.944], [7.522, 8.28, 9.237], [3.329, 8.77, 12.446], [3.405, 2.877, 14.38], [0.42, 6.607, 9.499], [1.542, 1.868, 9.74], [2.088, 3.343, 7.434], [8.972, 5.42, 10.444], [8.296, 9.718, 9.38], [4.958, 2.96, 9.127], [6.642, 4.684, 10.958], [4.868, 0.697, 13.446], [5.295, 6.881, 6.465], [4.098, 1.177, 19.473], [7.689, 0.562, 23.878], [7.361, 9.312, 22.065], [4.65, 5.614, 19.666], [6.297, 9.489, 16.708], [4.095, 5.731, 17.67], [10.13, 0.567, 23.827], [4.833, 9.319, 21.869], [2.94, 9.527, 18.221], [9.838, 2.281, 19.616], [0.999, 4.062, 22.354], [2.438, 4.061, 23.88], [4.88, 7.567, 23.827], [8.835, 5.812, 23.454], [10.434, 4.347, 13.928], [7.689, 4.062, 23.882], [2.112, 2.312, 22.066], [2.556, 2.406, 19.605], [9.215, 0.584, 16.908], [0.555, 10.27, 16.703], [5.794, 5.465, 16.599], [2.973, 4.47, 19.612], [2.439, 0.561, 23.88], [8.087, 2.896, 19.617], [6.355, 3.654, 17.071], [4.567, 10.494, 16.268], [7.361, 2.314, 22.067], [3.584, 5.812, 23.455], [3.585, 9.311, 23.454], [6.249, 4.064, 22.355], [1.008, 7.295, 20.308], [8.218, 6.821, 18.167], [7.694, 9.727, 19.439], [2.111, 9.312, 22.065], [1.583, 6.778, 17.704], [3.948, 7.61, 19.585], [6.292, 0.393, 20.29], [0.724, 3.728, 20.063], [2.529, 0.394, 14.49], [5.745, 4.058, 20.224], [2.313, 1.994, 17.677], [5.876, 9.013, 18.658], [2.51, 0.33, 16.664], [0.998, 0.562, 22.354], [8.835, 2.313, 23.455], [10.13, 4.068, 23.824], [10.084, 2.319, 21.87], [9.331, 0.293, 19.129], [7.69, 7.562, 23.879], [0.999, 7.562, 22.352], [8.834, 9.312, 23.454], [2.439, 7.561, 23.878], [10.083, 9.322, 21.868], [10.083, 5.821, 21.868], [4.42, 9.69, 19.778], [8.271, 7.914, 19.854], [9.703, 5.582, 18.411], [1.01, 5.687, 19.26], [2.111, 5.811, 22.065], [3.325, 7.597, 17.385], [6.249, 7.562, 22.354], [1.181, 0.973, 20.166], [6.248, 0.562, 22.353], [6.433, 6.114, 18.57], [7.362, 5.812, 22.068], [10.13, 7.567, 23.825], [7.177, 0.63, 17.658], [3.584, 2.311, 23.456], [4.834, 2.318, 21.871], [4.879, 4.066, 23.826], [4.88, 0.564, 23.826], [4.833, 5.821, 21.87], [6.549, 9.309, 14.711], [8.699, 0.991, 11.972], [9.814, 2.332, 17.516], [7.206, 0.494, 13.625], [5.13, 7.792, 16.286], [0.1, 2.43, 12.375], [4.403, 9.213, 14.473], [4.606, 5.249, 14.994], [6.24, 2.436, 18.897], [7.72, 6.171, 16.181], [8.268, 8.846, 17.368], [2.622, 8.486, 15.531], [8.234, 6.865, 13.833], [1.495, 8.746, 13.68], [8.488, 1.216, 15.13], [8.676, 3.794, 15.844], [0.345, 10.163, 12.623], [0.655, 9.249, 19.19]]}, "structure_after_r2SCAN": {"cell_angstrom": [10.5, 10.5, 29.0], "elements": "O Si O Si O O O Si Si Si Si O O O O O O O Si O O O O O O O O Si Si O O O Si Si Si Si O O O O O Si O Si Si O O Si O O O Si Si Si O O Si O O O O O O O O O O Si Si O O Si O O O Hf Hf O O O O Hf Hf O O Hf O O O Hf Hf O Hf O O O O O O Hf Hf Hf O Hf Hf O O O O O O O O O Hf Hf Hf O O O O Hf Hf O O O Hf O O Hf O Hf Hf O Hf O O O O Hf O O O O O O O Lu O Sr Lu O Lu O O O Sr Lu O Sr O Sr", "tags": "000111001000100001110011001000101100001100001110000111111100111110111110122111221122221221111121112222111211111111122221222222111121212122122222111111111111111111", "positions_angstrom": [[5.39, 8.342, 5.751], [2.246, 3.444, 5.835], [2.34, 6.485, 7.819], [3.585, 8.966, 10.791], [8.602, 2.882, 10.386], [6.653, 2.25, 12.093], [1.194, 2.421, 5.118], [0.856, 8.887, 6.334], [7.884, 4.312, 9.946], [4.861, 2.137, 6.45], [2.404, 6.354, 6.19], [0.125, 1.775, 7.443], [9.591, 9.481, 10.303], [1.341, 10.381, 5.896], [5.27, 7.155, 8.067], [6.27, 3.005, 6.462], [5.158, 4.375, 8.31], [0.774, 4.799, 11.48], [2.898, 1.542, 10.58], [2.402, 5.068, 13.404], [3.773, 2.955, 5.543], [7.704, 4.504, 8.346], [7.26, 4.472, 13.505], [4.733, 4.044, 12.514], [3.962, 6.274, 5.822], [1.108, 8.76, 7.931], [2.512, 8.066, 9.987], [6.443, 4.4, 7.315], [5.823, 9.786, 6.365], [7.312, 9.922, 5.776], [7.276, 0.196, 10.104], [1.628, 7.661, 5.595], [3.774, 4.306, 13.797], [6.334, 3.896, 12.358], [0.986, 2.712, 8.423], [5.941, 8.342, 8.923], [6.418, 5.698, 6.322], [5.719, 9.681, 7.994], [3.887, 2.791, 10.298], [8.417, 9.082, 12.736], [4.353, 1.982, 8.001], [0.433, 1.247, 5.939], [5.031, 0.62, 5.892], [8.786, 10.09, 6.329], [9.434, 9.946, 11.863], [5.089, 8.507, 10.316], [3.432, 0.039, 10.352], [1.553, 7.498, 8.833], [9.752, 8.802, 6.066], [9.444, 0.815, 5.477], [1.853, 4.984, 5.5], [0.833, 5.32, 13.094], [0.014, 5.177, 10.1], [3.439, 1.362, 13.561], [0.393, 6.878, 13.241], [2.558, 1.678, 12.172], [7.464, 1.72, 10.713], [6.396, 2.393, 9.569], [0.121, 3.906, 9.07], [8.699, 10.322, 7.944], [7.525, 8.245, 9.201], [3.276, 8.732, 12.381], [3.434, 2.786, 14.341], [0.419, 6.608, 9.504], [1.545, 1.85, 9.71], [2.088, 3.343, 7.434], [8.959, 5.414, 10.44], [8.298, 9.68, 9.356], [4.969, 2.951, 9.123], [6.611, 4.624, 10.901], [4.847, 0.6, 13.349], [5.295, 6.881, 6.465], [3.972, 0.956, 19.133], [7.471, 0.352, 23.594], [7.143, 9.102, 21.78], [4.53, 5.385, 19.399], [6.273, 9.261, 16.541], [4.028, 5.5, 17.406], [9.912, 0.357, 23.543], [4.614, 9.108, 21.584], [2.815, 9.295, 18.006], [9.708, 2.087, 19.379], [0.78, 3.852, 22.069], [2.22, 3.85, 23.596], [4.661, 7.356, 23.542], [8.616, 5.602, 23.169], [10.354, 4.32, 13.873], [7.471, 3.852, 23.598], [1.893, 2.102, 21.781], [2.46, 2.212, 19.412], [9.161, 0.409, 16.685], [0.505, 10.1, 16.413], [5.766, 5.313, 16.38], [2.82, 4.29, 19.337], [2.221, 0.351, 23.595], [7.951, 2.691, 19.323], [6.302, 3.482, 16.788], [4.529, 10.313, 16.142], [7.143, 2.103, 21.782], [3.365, 5.601, 23.17], [3.366, 9.1, 23.169], [6.03, 3.853, 22.07], [0.824, 7.08, 20.014], [8.151, 6.611, 17.994], [7.625, 9.512, 19.29], [1.893, 9.102, 21.781], [1.504, 6.529, 17.429], [3.856, 7.398, 19.299], [6.148, 0.199, 20.016], [0.588, 3.531, 19.828], [2.496, 0.314, 14.392], [5.568, 3.803, 19.928], [2.171, 1.875, 17.469], [5.845, 8.776, 18.475], [2.472, 0.195, 16.535], [0.78, 0.352, 22.07], [8.617, 2.102, 23.171], [9.912, 3.857, 23.539], [9.866, 2.109, 21.585], [9.225, 0.102, 18.893], [7.471, 7.352, 23.595], [0.781, 7.352, 22.067], [8.616, 9.102, 23.17], [2.22, 7.35, 23.593], [9.865, 9.111, 21.584], [9.864, 5.611, 21.584], [4.32, 9.479, 19.502], [8.236, 7.704, 19.661], [9.614, 5.321, 18.104], [0.917, 5.462, 18.994], [1.893, 5.6, 21.781], [3.241, 7.367, 17.153], [6.03, 7.352, 22.069], [1.055, 0.765, 19.889], [6.03, 0.351, 22.069], [6.35, 5.922, 18.368], [7.143, 5.601, 21.783], [9.912, 7.357, 23.54], [7.109, 0.443, 17.392], [3.366, 2.101, 23.171], [4.615, 2.108, 21.587], [4.661, 3.856, 23.542], [4.662, 0.353, 23.541], [4.614, 5.61, 21.586], [6.535, 9.142, 14.527], [8.694, 0.951, 11.878], [9.77, 2.134, 17.298], [7.167, 0.394, 13.504], [5.07, 7.615, 16.09], [0.089, 2.349, 12.445], [4.384, 9.055, 14.338], [4.589, 5.234, 14.77], [6.124, 2.2, 18.572], [7.669, 6.064, 16.001], [8.232, 8.65, 17.199], [2.595, 8.33, 15.353], [8.181, 6.788, 13.7], [1.403, 8.726, 13.646], [8.511, 1.119, 14.916], [8.714, 3.725, 15.776], [0.368, 10.203, 12.517], [0.538, 9.036, 18.912]]}, "run_times": ["melt and quench of 2 cells with the learned potential PET-MAD, 64 runs (162 atoms): 1,963 to 6,374 s each on 4 vCPUs (AMD EPYC, Intel Xeon).", "r²SCAN relaxation, 128 runs (162 atoms): 132 to 959 s each on 16 vCPUs (AMD EPYC, Intel Xeon).", "HSE06 single point, 4 runs (162 atoms): 443 to 1,154 s each on 16 vCPUs (AMD EPYC, Intel Xeon)."]}